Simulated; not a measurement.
{"formula": "RbK5F6", "space_group": "C2/m", "property": "relaxed structure and formation energy", "method": {"name": "r²SCAN", "program": "dft", "known_error": "On oxides and halides in our tests, it missed measured formation enthalpies by 0.07 eV per atom and volumes by 1% on average. Its competing phases and elements may have used any of our builds. Put on one zero, their energies agreed within 0.13 meV per atom in nine of ten, but about one magnetic run in fifty ended in another state."}, "notes": ["A learned potential took the relaxation's first steps, and DFT finished it. No distortion of lower symmetry was looked for, except any that an order of spins or orbitals brings, so the crystal may be unstable against one.", "The hull is built from a list of measured and predicted phases of these elements, in the same method. Most of those were relaxed by a learned potential and then loosely by DFT, which in a few left the potential's cell as it was.", "A label such as K1 counts that element's sites, in the structure's order.", "The formation energy is relative to bcc Rb, bcc K and F₂ molecules.", "Our list of phases has no other structure of this formula, so none was compared.", "The gap of a halide in r²SCAN is typically 25 to 35% too narrow, by our tests."], "values": {"formation_energy_eV_per_atom": -2.915, "energy_above_hull_meV_per_atom": 4, "cohesive_energy_eV_per_atom": 3.77, "band_gap_eV": 6.8, "gap_is_direct": true, "least_direct_gap_eV": 6.8, "density_g_per_cm3": 2.82, "volume_Å3_per_atom": 19.41, "magnetic_order": "none", "dimensions_of_bonding": 3, "is_polar": false, "nearest_neighbours_Å": {"K–F": 2.62, "Rb–F": 2.75}, "neighbours": {"Rb": "6 F (4 at 2.75 and 2 at 2.76 Å) [RbF₆ octahedron]", "K1": "6 F (2 at 2.62 and 4 at 2.70 Å) [KF₆ octahedron]", "K2": "6 F at 2.68 Å [KF₆ octahedron]", "K3": "6 F (2 at 2.62, 2 at 2.69 and 2 at 2.70 Å) [KF₆ octahedron]", "F1": "5 K (1 at 2.62, 2 at 2.68 and 2 at 2.69 Å) and 1 Rb at 2.76 Å", "F2": "5 K (1 at 2.62, 2 at 2.68 and 2 at 2.70 Å) and 1 Rb at 2.75 Å"}, "shortest_distances_of_other_pairs_Å": {"K–K": 3.79, "Rb–K": 3.8}, "lowest_mixture_of_other_formulas": [{"formula": "KF", "space_group": "Fm-3m", "share_of_atoms": 0.833, "formation_energy_eV_per_atom": -2.929, "structure_is_from": "the Materials Project"}, {"formula": "RbF", "space_group": "Fm-3m", "share_of_atoms": 0.167, "formation_energy_eV_per_atom": -2.87, "structure_is_from": "the Materials Project"}], "energy_above_that_mixture_meV_per_atom": 4}, "structure": {"cell": {"a": 6.584, "b": 11.402, "c": 6.582, "beta": 109.49}, "sites": [["Rb", "2a", 0, 0, 0], ["K", "2d", 0, 0.5, 0.5], ["K", "4g", 0, 0.3334, 0], ["K", "4h", 0, 0.1663, 0.5], ["F", "4i", 0.2573, 0, 0.7441], ["F", "8j", 0.2438, 0.3285, 0.7461]], "relaxed_in": "r²SCAN", "before_relaxation": {"source": "a calculated one from the Alexandria database", "space_group": "C2/m", "cell": {"a": 6.695, "b": 11.59, "c": 6.694, "beta": 109.53}, "sites": [["Rb", "2a", 0, 0, 0], ["K", "2d", 0, 0.5, 0.5], ["K", "4g", 0, 0.3335, 0], ["K", "4h", 0, 0.1672, 0.5], ["F", "4i", 0.2559, 0, 0.744], ["F", "8j", 0.245, 0.3294, 0.7468]]}}, "notes_on_the_results": {"notes": ["The relaxed crystal is itself among the listed phases, one from Alexandria.", "No moments survive from a start with parallel spins.", "The band gap is direct, at Γ. The valence bands are as high at the zone-boundary point k = (0.5, 0.5, −0.5), to within 0.01 eV. Here k is in the reciprocal axes of the conventional cell."]}, "run_times": {"relaxation_and_ground_state": ["The learned potential PET-MAD, first guess at the structure, which DFT may not use (12 atoms): 15 s on 4 vCPUs (AMD EPYC).", "r²SCAN single point, 2 runs (12 atoms): 14 s (36 k-points, spin-polarised) and 27 s (192 k-points) on 4 vCPUs (Intel Xeon).", "r²SCAN relaxation (12 atoms, 36 k-points, 3 steps): 14 s on 4 vCPUs (Intel Xeon).", "r²SCAN single point with band energies (12 atoms, 36 k-points, bands at 98 k-points): 11 s on 16 vCPUs (Intel Xeon).", "r²SCAN single point with band energies, 2 runs (12 atoms, 36 k-points): 10 s (bands at 15 k-points) and 15 s (bands at 32 k-points) on 4 vCPUs (Intel Xeon).", "Together these used 9.3 vCPU-minutes."]}}